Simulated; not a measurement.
{"formula": "CoIrZnAl", "space_group": "F-43m", "property": "Bader charges", "method": {"name": "r²SCAN, with Bader's analysis of the density", "program": "our DFT code", "known_error": "In our tests on over 100 crystals, our DFT code's and VASP's mean charges of an element differed by 0.01 e in the median, and by about 0.3 e at most, in perchlorates, where our DFT code's match a calculation with all the electrons."}, "notes": ["A Bader charge is not an oxidation state: in a salt it's usually smaller, and in an alloy it also counts how the atoms share the space.", "Our own script averages the atoms' charges, and gives any maximum of the density on a bond between two like atoms of a non-metal or metalloid to those atoms.", "Electrons between the atoms, as in an electride, count as an atom's unless the density has a maximum there.", "The values leave out spin–orbit coupling.", "The remaining notes are on the crystal's structure and ground state.", "r²SCAN puts the magnetic metals Cr, Fe and Co too low in energy beside many of their compounds, so one that has been made can seem unstable, most of all where that element is among its competing phases."], "caution": "The crystal's structure or ground state is in some doubt; see the notes after the results.", "structure": {"cell": {"a": 5.894}, "sites": [["Co", "4a", 0, 0, 0], ["Ir", "4b", 0.5, 0.5, 0.5], ["Zn", "4c", 0.25, 0.25, 0.25], ["Al", "4d", 0.75, 0.75, 0.75]], "relaxed_in": "r²SCAN", "starting_structure": "a calculated one from the Open Quantum Materials Database"}, "values": {"mean_charges_e": {"Co": -0.28, "Ir": -2.24, "Zn": 0.43, "Al": 2.09}, "mean_basin_volumes_Å3": {"Co": 12.9, "Ir": 23.1, "Zn": 10.2, "Al": 5.0}}, "ground_state": {"method": "r²SCAN", "program": "our DFT code", "energy_above_hull_meV_per_atom": 75, "magnetic_order": "antiferromagnetic"}, "notes_on_the_results": {"notes": ["The remaining notes are on the crystal's structure and ground state.", "Only some starts reach its moments, and DFT often gives such a metal moments that the real one lacks, so this one's may not be real."]}, "run_times": {"this_property": ["Our DFT code, r²SCAN single point with Bader charges (8 atoms, 864 k-points, spin-polarised): 77 s on 4 vCPUs (AMD EPYC)."]}}